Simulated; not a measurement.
{"formula": "Bi4MgTe7", "space_group": "P-3m1", "property": "lattice thermal conductivity", "of": {"temperature_K": 600}, "method": {"name": "the phonons' Boltzmann equation with three-phonon, four-phonon and isotope scattering, and wave-like tunnelling between branches, on forces from r²SCAN+rVV10", "program": "The DFT code, phono3py 4.13 and FourPhonon 1.3, with our own scripts for the force constants", "known_error": "In our tests near 300 K, some in PBEsol, crystals that were too anharmonic for this method or had imaginary modes came out at 0.3 to 4 times the measured value."}, "notes": ["The crystal is taken as perfectly ordered, and any mixing of its elements on one kind of site, as in a solid solution, would usually lower the conductivity, and greatly if their masses differ widely.", "An element's sites are numbered in the order in which the structure lists them.", "Wavevectors q are in the reciprocal axes of the conventional cell.", "The vibrations are calculated without spin–orbit coupling, which can shift them with such heavy atoms.", "The remaining notes are on the crystal's structure and ground state.", "The ground state's two gaps alone don't show whether spin–orbit coupling has inverted the bands.", "Without spin–orbit coupling, the gap in r²SCAN+rVV10 of a compound of Pb, Bi or Po can be far wider than the real one, as it is in PbTe and Bi₂Te₃.", "With spin–orbit coupling a gap in r²SCAN+rVV10 is usually too narrow, unless the bands are inverted, so it needn't be nearer the real one than the gap without."], "caution": "Some of these results are doubtful; see the notes after them.", "structure": {"cell": {"a": 4.366, "c": 24.413}, "sites": [["Bi", "2d", "1/3", "2/3", 0.152], ["Bi", "2d", "1/3", "2/3", 0.416], ["Mg", "1a", 0, 0, 0], ["Te", "1b", 0, 0, 0.5], ["Te", "2c", 0, 0, 0.2219], ["Te", "2d", "1/3", "2/3", 0.6547], ["Te", "2d", "1/3", "2/3", 0.9342]], "relaxed_in": "r²SCAN+rVV10", "starting_structure": "a calculated one, made by putting other elements into a structure from the Materials Project or the Crystallography Open Database and relaxing it with the learned potential PET-OMat"}, "values": {"conductivity_W_per_m_K": null}, "ground_state": {"method": "r²SCAN+rVV10", "program": "dft", "energy_above_hull_meV_per_atom": 4, "magnetic_order": "none"}, "notes_on_the_results": {"notes": ["The conductivity isn't settled, since in displacements as large as thermal motion's at 600 K the cubic forces are 30.8% of the harmonic ones, and we trust force constants of the lattice at rest only up to 30%. Its phonons' widths are on average 7.1% of their frequencies. The fitted force constants give no imaginary phonon.", "Much of the heat would pass by tunnelling between modes, which this method overestimates in a crystal of weakly bound layers, chains or molecules. The solution itself came to 0.73 W/(m K), as a mean over directions. That and the figures below may be far off, and count as no values. In our tests, crystals that were too anharmonic mostly came out at 0.4 to 0.9 times their measured conductivities, but CuI at 4 times. The force constants were fitted to the forces in 90 randomly displaced supercells, with Born charges found by perturbation theory with r²SCAN.", "By direction, the solution came to 0.94 W/(m K) in the plane of a and b, and 0.31 along c. The lowest isn't settled, since much of it is tunnelling between modes, which this method overestimates across weakly bound layers or chains.", "The heat capacity is 1.23 MJ/(m³ K). In displacements as large as classical thermal motion's, the cubic forces are 31% of the harmonic ones. The strongest bonds set that figure, which says little of a loosely held atom. Over all the modes, most of which carry little heat, the phonons' widths are on average 7.1% of their frequencies. Four-phonon collisions make 13% of the scattering of those that carry the heat.", "Half of the heat is carried by phonons below 26 cm⁻¹, and nine tenths below 76, in a spectrum that reaches 233. Half is carried by free paths of over 11 nm, in modes that hold 1.6% of the heat capacity. Half is carried by phonons that are faster than 1.2 km/s, and half by those that live longer than 8.4 ps. These medians follow whichever modes still carry the heat, so more scattering can raise them.", "By frequency, in steps of 20 cm⁻¹ from zero, the shares of the heat are 38, 32, 17, 4, 3 and 3%, with 3% above 120. By branch, counted from the lowest at each wavevector, the first 6 carry 19, 14, 12, 6, 15 and 7%, and the other 30 together 26%.", "These are the 8 modes with the largest shares of the heat on this mesh of 675 wavevectors, each with its number of equivalent wavevectors, its frequency, speed and lifetime, and their joint share: branch 5 at q = (0, 1/15, 1/3), ×6, 19 cm⁻¹, 2.4 km/s, 36 ps, 5.1%; branch 5 at q = (1/15, 0, 0), ×6, 18 cm⁻¹, 2.9 km/s, 18 ps, 4.7%; branch 1 at q = (1/15, 0, 0), ×6, 10 cm⁻¹, 1.8 km/s, 33 ps, 3.3%; branch 2 at q = (1/15, 0, 1/3), ×6, 10 cm⁻¹, 1.3 km/s, 66 ps, 2.9%; branch 1 at q = (1/15, 0, 1/3), ×6, 9 cm⁻¹, 1.1 km/s, 77 ps, 2.5%; branch 3 at q = (0, 0, 1/3), ×2, 10 cm⁻¹, 2.1 km/s, 65 ps, 2.4%; branch 2 at q = (1/15, 0, 0), ×6, 10 cm⁻¹, 1.8 km/s, 23 ps, 2.3%; branch 1 at q = (1/15, 1/15, 1/3), ×12, 15 cm⁻¹, 1.4 km/s, 20 ps, 1.6%. The modes nearest Γ also stand for the longer waves that the mesh misses, so their shares, and those of the lowest frequencies, depend on the mesh.", "It would be 15% higher without four-phonon scattering, the same with one isotope of each element, and 2% lower by relaxation times, which treat every collision as resisting the flow. Tunnelling between modes gives 20% of it, or 0.15 W/(m K), which is left out of the shares of the heat above. Our own correction for the longest sound waves, which phono3py's mesh samples poorly, gives 9% of the conductivity. In grains of 100 nm, whose walls scatter every phonon, it is 0.62 W/(m K), or 85% as much. That includes 0.15 W/(m K) of tunnelling, which was calculated again with the walls' scattering added to the modes' widths. Of the heat in those grains, tunnelling aside, half is carried below 31 cm⁻¹ and nine tenths below 86, and the lowest three branches carry 41%. Tunnelling isn't calculated again for the mean values without four-phonon scattering and with one isotope of each element, but is held at 0.15 W/(m K).", "By the fitted force constants, the lowest optical mode at Γ is 15 cm⁻¹, moving the atoms mostly perpendicular to c, with 56% of its kinetic energy on Bi (33% on Bi2 and 23% on Bi1) and 42% on Te (14% on Te3 and 11% on Te2); and the lowest mode of the waves that double the cell, at A, is 10 cm⁻¹, moving the atoms mostly perpendicular to c, with 52% of its kinetic energy on Bi (28% on Bi2 and 24% on Bi1) and 47% on Te (14% on Te3 and 13% on Te2). Under 40 cm⁻¹ the fit can be off by tens of cm⁻¹, and can hide a weak instability. A mode can be low because its atoms are heavy, so these shares needn't show which atom is held most loosely.", "At 600 K its phonons are strongly damped. Heat then also shifts their frequencies, which is left out, and can change the value by a third or more.", "A separate calculation of its harmonic spectrum, by frozen waves, found no imaginary mode at its own wavevectors."]}, "run_times": {"this_property": ["Drawing of randomly displaced supercells: 1 s on 4 vCPUs (AMD EPYC).", "r²SCAN+rVV10 single point, 94 runs: from 10 s (36 atoms, 8 k-points) to 50 s (60 atoms, 12 k-points) on 16 vCPUs, summing to 31 min.", "r²SCAN DFPT permittivity and Born charges with their ground state (12 atoms, 98 k-points, 200-point k-mesh for the density and further k-points of its own for the field's response): 2.6 min on 16 vCPUs (AMD EPYC).", "phono3py and FourPhonon, phonon Boltzmann transport with three-phonon scattering and randomly sampled four-phonon processes, after a fit of force constants to given forces (12 atoms, 675 three-phonon q-points): 6.7 min on 16 vCPUs (AMD EPYC).", "Together these used 11 vCPU-hours."]}}